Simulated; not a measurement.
{"formula": "Na3CeY2S6", "space_group": "C2/m", "property": "magnetic ordering temperature, exchange couplings and magnons", "method": {"name": "r²SCAN fit to collinear orders' energies, with a classical Monte Carlo", "program": "The DFT code and UppASD 6.0.2", "known_error": "Our tests had too few crystals with such spins to give its error."}, "notes": ["These values belong to the calculated collinear order, which may well not be the real one, and another order would have others.", "The couplings are from the energies of collinear orders, with the relaxed crystal held. 10 runs were made, in cells of up to 24 atoms. The k-meshes have 40 to 48 points.", "The Curie–Weiss temperature is much rougher than an ordering temperature, and can have the wrong sign where couplings compete.", "With the same couplings, quantum spins S would have mean-field and Curie–Weiss temperatures (S + 1)/S times as large as these classical ones.", "The remaining notes are on the crystal's structure and ground state.", "r²SCAN leaves the 4f electron of trivalent Ce at the Fermi level, which can make an insulator a metal. A partly filled 4f shell has several states in r²SCAN, and a calculation can end in one that is up to 0.1 eV per atom above the lowest.", "Beside the open 4f shell of trivalent Ce, Eu or Yb, the gap in r²SCAN usually opens at the 4f levels, and was 4 to 8 times too narrow in our tests on five oxides.", "r²SCAN can choose the wrong magnetic order, or give one to a crystal that really has none."], "caution": "Some of these results are doubtful; see the notes after them.", "values": {"curie_temperature_K": null}, "structure": {"cell": {"a": 6.999, "b": 12.124, "c": 7.022, "beta": 109.44}, "sites": [["Na", "2a", 0, 0, 0], ["Na", "4g", 0, 0.3338, 0], ["Ce", "2d", 0, 0.5, 0.5], ["Y", "4h", 0, 0.1668, 0.5], ["S", "4i", 0.2341, 0, 0.7312], ["S", "8j", 0.2483, 0.3285, 0.7301]], "relaxed_in": "r²SCAN", "starting_structure": "a calculated one from the Alexandria database"}, "ground_state": {"method": "r²SCAN", "program": "dft", "energy_above_hull_meV_per_atom": 4, "magnetic_order": "ferromagnetic", "kind_of_order_is_decided_in_this_method": false}, "notes_on_the_results": {"notes": ["Those differ slightly, which adds to the error of any difference between the runs, and can by itself fail a check.", "Because of the f moments of Ce, none of the figures below is given as a value.", "They are fitted to E = −Σ J e·e over pairs of unit vectors, so a positive J favours parallel spins. There are 5 couplings, out to 9.1 Å, which take in those of longer bonds. They have as many terms as there are energies, so nothing tests the fit. The spins are Ce 1.0 μB, by the orders' net moments. Spin–orbit coupling is left out, and the functional describes the f moments of Ce badly, so what follows may be far from the truth.", "The chief couplings in meV, each with the first atom's number of such neighbours: Ce–Ce +0.09 (4 at 7.00 Å), +0.03 (2 at 7.00 Å), +0.01 (2 at 7.02 Å), 0.00 (2 at 8.10 Å), +0.05 (4 at 9.05 Å).", "All of one atom's couplings add up to: Ce +0.63 meV.", "In the model this order is stable against every small turn, so no spiral, canting or other order lies lower.", "In a classical Monte Carlo (UppASD) it orders at 1.9 K, against 2.4 K in mean field. The Curie–Weiss temperature is +2.4 K for these classical spins.", "Magnons, by UppASD's linear spin-wave theory without anisotropy: their band is 2.2 meV wide, and the stiffness D of ħω = Dq² is 11 meV Å², the geometric mean of three principal values that run from 6.9 to 21. That is an exchange stiffness A of 0.02 pJ/m.", "The remaining notes are on the crystal's structure and ground state.", "The magnetic order is undecided, since the lowest states are too close to rank with confidence."]}, "run_times": {"this_property": ["r²SCAN single point, 8 runs (24 atoms, spin-polarised): from 26 s (40 k-points) to 74 s (48 k-points) on 16 vCPUs (Intel Xeon), summing to 5.5 min.", "r²SCAN single point, 2 runs (24 atoms, 40 k-points, spin-polarised): 45 to 47 s each on 16 vCPUs (Intel Xeon).", "UppASD, classical Heisenberg Monte Carlo temperature scan with the model's ground state and spin waves (1 spin and 7 couplings per cell, supercells of some thousands of spins): 19 s on 16 vCPUs (AMD EPYC).", "Together these used 2.0 vCPU-hours."]}}